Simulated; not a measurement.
{"formula": "PbSe3", "space_group": "P2_1/m", "property": "point defect", "of": {"defect": "Se vacancy", "site": ["Se", "2e", 0.7371, 0.25, -0.0548]}, "method": {"name": "r²SCAN+rVV10 supercell at one k-point, searched from several starting structures in PBEsol, corrected for its size, and set against HSE06's band edges", "program": "VASP 6.6.1, with our DFT code for the band edges and the permittivity, and pydefect 0.10.1 for the correction", "known_error": "Seven anion vacancies' levels were 0.6 eV from measured ones on average; formation energies were 0.5 eV off for Schottky and Frenkel pairs, nearly all in halides, and a like calculation of neutral oxygen vacancies was 0.8 eV off."}, "notes": ["Charges from +2 to −2 were calculated, in a supercell of 48 atoms whose images lie 9.9 Å apart. There, at one mean-value k-point, away from Γ, VASP relaxed ten defect structures with PBEsol, and then, with r²SCAN+rVV10, the best at each charge that the defect held. A relaxation stops, often at its first step in the second functional, once it is predicted to gain under 4 meV more in the first or 8 meV in the second, and that gain is counted. One that runs out of steps may have up to 50 meV left. The size correction (after Kumagai and Oba) uses a static permittivity of 16 to 43 by axis, from our DFT code's perturbation theory with r²SCAN. That functional gives this crystal a direct gap of only 0.37 eV, so the permittivity is a rough one, from a coarse k-mesh that avoids the points of high symmetry. Of two sites it is on the one that is lowest at a charge of 0, by 1.59 eV in PBEsol. Its other charges were started only there, and on another site its levels may differ.", "Only the nearest neighbours are listed, so longer bonds may be left out.", "The remaining notes are on the crystal's structure and ground state.", "Without spin–orbit coupling, the gap in r²SCAN+rVV10 of a compound of Pb, Bi or Po can be far wider than the real one, as it is in PbTe and Bi₂Te₃."], "caution": "Some of these results are doubtful; see the notes after them.", "values": {"stable_charges": null, "transition_levels": null, "formation_energy_with_fermi_level_at_valence_band_top_eV": null, "formation_energy_with_fermi_level_in_mid_gap_eV": null}, "structure": {"cell": {"a": 6.066, "b": 4.195, "c": 9.632, "beta": 105.53}, "sites": [["Pb", "2e", 0.2191, 0.25, 0.4126], ["Se", "2e", 0.6929, 0.25, 0.3772], ["Se", "2e", 0.7371, 0.25, -0.0548], ["Se", "2e", 1.0277, 0.25, 0.8506]], "relaxed_in": "r²SCAN+rVV10", "starting_structure": "a calculated one from the Alexandria database"}, "ground_state": {"method": "r²SCAN+rVV10", "program": "our DFT code", "energy_above_hull_meV_per_atom": 93, "magnetic_order": "none"}, "notes_on_the_results": {"notes": ["The band edges are HSE06's, by our DFT code, 0.5 eV apart. Aligned by the mean electrostatic potential, HSE06's valence-band top lies 0.08 eV below r²SCAN+rVV10's, and its conduction-band bottom 0.10 eV above r²SCAN+rVV10's, whose gap is 0.30 eV with the supercell's settings. These values leave out spin–orbit coupling, which narrows the ground state's gap by 0.05 eV. Unless it is said below, a deep level stays put while those edges move, so its depth changes by that edge's shift.", "The defect's levels aren't settled, since at a charge of −1 the whole cell rearranged. Started from the same rearrangement, the perfect supercell gains nothing that matters in PBEsol, so the rearrangement is the defect's own, and reaches too far for this cell.", "The study goes on without counting those runs of the defect, so none of the numbers below is settled. That leaves no calculated state at a charge of −1, though one there may be stable. It may lie far lower, so any formation energy below may be far too high, and any charge beyond those that were calculated is a guess. The states that are counted give no level in the gap.", "At a charge of 0, one Se atom nearby moves 1.3 Å away from the site, and then has 2 Se at 2.43 Å, while 2 other Se atoms move 0.9 Å towards the site.", "Formation energy, not settled: −0.01 eV with the Fermi level in mid-gap (−0.01 eV at the valence-band top and −0.01 eV at the conduction-band bottom), under the conditions of growth that favour the defect most, with a chemical potential, counted from the element at 0 K, of 0.00 eV for Se, in equilibrium with elemental Se. Where the energy is below zero, the defect would form until it had moved the Fermi level. These energies put the crystal 93 meV per atom above its competing phases of other formulas, so it is taken as level with them, which narrows the chemical potentials' range or fixes them.", "At a charge of −1 at least one starting structure didn't settle, or rearranged the whole cell, and is left out. It didn't settle on every site, so a lower one may have been missed.", "These further numbers aren't settled. A state at a charge of −1 isn't counted, since the whole cell rearranged. If it is counted, then by r²SCAN+rVV10's own states, at 0, −1 and −2, the uncounted state at a charge of −1 misses being stable by 0.33 eV. A carrier in a wide orbital is counted from its band edge there, and moves with it from r²SCAN to HSE06. The energy of so spread an electron depends on the cell. At its one k-point, the perfect crystal's lowest empty level lies 0.38 eV above the conduction-band bottom.", "The remaining notes are on the crystal's structure and ground state.", "The crystal's relaxation moved far from the starting structure."]}, "run_times": {"this_property": ["Our DFT code, r²SCAN single point, 2 runs (8 atoms): 11 s (36 k-points) and 12 s (168 k-points) on 4 vCPUs.", "Our DFT code, r²SCAN single point with band energies (8 atoms, 100 k-points, bands at 178 k-points): 11 s on 16 vCPUs (AMD EPYC).", "Our DFT code, r²SCAN single point with band energies, 5 runs (8 atoms): from 7 s (80 k-points, bands at 4 k-points) to 17 s (100 k-points, bands at 72 k-points) on 4 vCPUs, summing to 58 s.", "Our DFT code, HSE06 single point with band energies (8 atoms, 72 k-points, bands at 8 k-points): 4.6 min on 16 vCPUs (Intel Xeon).", "Our DFT code, r²SCAN DFPT permittivity and Born charges with their ground state (8 atoms, 36 k-points): 4.8 min on 4 vCPUs (AMD EPYC 9R45).", "Our DFT code, r²SCAN DFPT Γ-point phonons with their ground state (8 atoms, 36 k-points): 21 min on 4 vCPUs (Intel Xeon 6975P-C).", "pydefect, finite-size charge corrections, 9 runs: 2 to 3 s each on 4 vCPUs (AMD EPYC), summing to 20 s.", "Its runs, timed or not, include those on the perfect crystal, and any on an element, but not those behind its hull of competing phases."]}}